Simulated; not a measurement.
{"fragment": "SiN(C(CH3)(NCH3))(CH3)", "formula": "SiC4H9N2", "face": "Ru(0001)", "about": "Part of a network of reactions for the thermal atomic layer deposition of Ru on itself. The slab was cut from the crystal at rev-vdW-DF2's lattice (a = 2.711, c = 4.276 Å), and is 6.4 Å thick, with its lowest 50% of atoms held. In rev-vdW-DF2's tests of this slab with Cl, CO and an adatom, a finer k-mesh than the energies' moved an energy of adsorption by up to 0.01 eV (0.5%), a wider cell (where the site was the same) by 0.01 eV (0.6%), and more held layers by 0.07 eV (3.3%), where the percentages are of those energies' mean size.", "method": "Plane-wave PAW DFT. rev-vdW-DF2 made the structures and vibrations, from starts that learned potentials proposed, and r²SCAN+rVV10, optB88-vdW and RPBE are single points on those structures. optB88-vdW is close kin to rev-vdW-DF2, so their agreement shows little, and RPBE has no dispersion, so it binds large fragments too weakly. A star marks what is adsorbed. Each fragment is alone in its cell on a clean face, where a film that grows is crowded and rough. Energies are electronic, with no zero-point energy unless they say so. The slab is Ru64, with its lowest 32 atoms held, in a cell of 1.02 nm² by 25 Å, with a dipole correction. Its k-mesh is 2×2 shifted for structures and 3×3 shifted for energies, which are extrapolated from a Gaussian smearing of 0.2 eV. Each energy had a search for lower electronic states. rev-vdW-DF2's also tested for a magnet, and the other methods have spin only where it found one. Free molecules and solids were relaxed in rev-vdW-DF2 too, in cells and meshes of their own, and each method has one cutoff for them and the slab. Atoms count as bonded within 1.22 times the sum of their covalent radii plus 0.1 Å, and hollows of different stacking aren't told apart. Wavenumbers are with the slab held still, so by the reduced mass the stretch of a bond to one of its atoms is too low, by up to about half where that atom is much the lighter.", "search": "The learned potential PET-MAD relaxed 112 starts, which were made by docking it at random sites. It then tried 96 changes to the lowest. Another learned potential relaxed 144 more starts. DFT relaxed 5 of the proposed structures.", "known_errors": ["Against 9 binding energies of H, O and small molecules on Ru, Rh and Ir, derived from measurements, the mean absolute error was 0.33 eV (29% of the mean size) in rev-vdW-DF2, 0.49 (43%) in r²SCAN+rVV10, 0.33 (29%) in optB88-vdW and 0.29 (25%) in RPBE. In rev-vdW-DF2, all of them were too strong. RPBE's error is mostly that of NH₃ and two alkanes, which it binds too weakly or not at all. In rev-vdW-DF2, 7 differences between them of over 0.2 eV (0.61 on average) were 25% off, and 100% had the right sign. So rev-vdW-DF2 missed our pass mark (0.2 eV and 25%, with differences under 50% off and 85% right in sign). Trends between faces are barely tested. No measured case had a halogen, a precursor or a large ligand, or was on Mo or a compound.", "A random 75 early fragments were searched again, about three times as hard and from another seed. In rev-vdW-DF2 that found a state over 0.1 eV lower (3% of a mean formation energy) in 6 of them, by at most 0.8 eV. The larger ones among them had had about 50 to 65 starts on PET-MAD, where later ones have 112."], "first_starts_that_became_something_else_on_PET-MAD": {"cyclo[C(CH3)(NCH3)N(CH3)Si]*": 26, "[CH3][N]1[Si]2[N]([CH3])[C]12[CH3]*": 3, "cyclo[C(CH3)N(CH3)SiN(CH3)]*": 2}, "formation_energy_eV": {"reaction": "4 CH4(g) + 2 NH3(g) + SiH4(g) → SiN(C(CH3)(NCH3))(CH3)* + 8.5 H2(g)", "rev-vdW-DF2": 1.47, "r²SCAN+rVV10": 1.79, "optB88-vdW": 1.58, "RPBE": 4.43, "range": "2.96 eV, 128% of their mean size (0.32 eV without RPBE)", "signs": "agree"}, "in_rev-vdW-DF2": {"bonded": "N to 2 Ru; C to 1 Ru; N to 1 Ru; Si to 3 Ru", "bonds_to_the_slab_Å": {"N5–Ru(s)": [2.15, 2.16], "C6–Ru(s)": [2.16], "N11–Ru(s)": [2.16], "Si16–Ru(s)": [2.32, 2.35, 2.56]}, "own_bonds_Å": {"C1–N5": 1.47, "N5–C6": 1.4, "C6–C7": 1.51, "C6–N11": 1.46, "N11–C12": 1.48, "N11–Si16": 1.85}, "bader_charge_e": -0.02, "bader_charges_e": {"C1": 0.29, "N5": -1.01, "C6": 0.56, "C7": 0.02, "N11": -1.29, "C12": 0.29, "Si16": 0.93}, "work_function_eV": {"clean": 5.3, "with_it": 3.99}, "d_band_centre_of_the_bonded_atoms_when_clean_eV": -1.46, "largest_move_of_a_slab_atom_Å": 0.21, "wavenumbers_cm-1": "92 120 132 149 160 205 225 232 250 254 288 305 320 366 384 431 520 564 644 751 894 997 1016 1026 1066 1078 1097 1130 1164 1241 1346 1379 1383 1397 1410 1421 1425 1433 1439 2852 2900 2908 2924 2975 2997 3006 3014 3031", "poses_and_their_eV_above_it_on_the_structures_mesh": [["N to 2 Ru; C to 1 Ru; N to 1 Ru; Si to 3 Ru", 0.0], ["N to 1 Ru (×2); Si to 3 Ru", 0.1], ["N to 2 Ru; C to 1 Ru; N to 1 Ru; Si to 3 Ru", 0.14], ["H to 1 Ru; N to 1 Ru; Si to 3 Ru", 0.27], ["N to 1 Ru; Si to 3 Ru", 0.3]], "structure_Å": "C1 0.00 0.00 2.71; H2 -0.58 0.36 3.58; H3 0.84 -0.62 3.06; H4 0.41 0.89 2.20; N5 -0.91 -0.72 1.80; C6 -1.31 -2.01 2.18; C7 -0.59 -2.71 3.32; H8 0.50 -2.68 3.19; H9 -0.84 -2.25 4.30; H10 -0.89 -3.76 3.35; N11 -2.75 -2.23 2.15; C12 -3.53 -1.42 3.10; H13 -3.20 -1.62 4.14; H14 -4.59 -1.68 3.00; H15 -3.40 -0.35 2.87; Si16 -3.16 -3.99 1.76; Ru(s) -0.44 -2.10 0.21; Ru(s) -1.77 0.21 0.06; Ru(s) -3.16 -2.10 0.03; Ru(s) -1.67 -4.55 0.03; Ru(s) -4.62 -4.53 0.04"}, "run_times": ["a search for a fragment's poses with the learned potential PET-MAD (80 atoms): 416 s on 16 vCPUs (AMD EPYC).", "relaxations with a learned potential, and not DFT (80 atoms): 27 s on one shared H100.", "rev-vdW-DF2 relaxation of a slab, 6 runs (64 to 80 atoms): 29 to 299 s each on 16 vCPUs (AMD EPYC).", "rev-vdW-DF2 single point on a slab, with a search for lower electronic states, 3 runs (64 to 80 atoms): 18 to 472 s each on 16 vCPUs (AMD EPYC).", "r²SCAN+rVV10 single point on a slab, with a search for lower electronic states, 2 runs (64 to 80 atoms): 115 to 158 s each on 16 vCPUs (AMD EPYC).", "optB88-vdW single point on a slab, with a search for lower electronic states, 2 runs (64 to 80 atoms): 35 to 49 s each on 16 vCPUs (AMD EPYC).", "RPBE single point on a slab, with a search for lower electronic states, 2 runs (64 to 80 atoms): 31 to 71 s each on 16 vCPUs (AMD EPYC).", "rev-vdW-DF2 force constants of an adsorbate by finite differences in the DFT code, 3 runs (80 atoms): 427 to 820 s each on 16 vCPUs (AMD EPYC)."]}